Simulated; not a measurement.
{"formula": "Cs4InAsCl12", "space_group": "P4/mmm", "property": "spin–orbit splittings at the band edges", "method": {"name": "r²SCAN with spin–orbit coupling", "program": "dft", "known_error": "In our tests on 11 semiconductors with no atom heavier than tellurium, r²SCAN's split-off energies were typically 5% under the measured ones (in Carrier and Wei, arXiv:cond-mat/0403409), while its gaps are usually too narrow, and its spin splittings have had only one test against measurement (Sakano et al., arXiv:1205.3005)."}, "notes": ["The bands, and so the gap, were made self-consistent with spin–orbit coupling, with no atom moved.", "The crystal has an inversion, which with time reversal keeps every level twofold, so no band's spins are split."], "caution": "The crystal's structure or ground state is in some doubt; see the notes after the results.", "values": {"r²SCAN_gap_without_the_coupling_eV": 0.72, "r²SCAN_gap_with_the_coupling_eV": 0.72, "valence_top_at": "Γ", "conduction_bottom_at": "Γ", "valence_spin_splitting_meV": 0, "valence_spin_splitting_coefficient_α_eV_Å": 0, "conduction_spin_splitting_meV": 0, "conduction_spin_splitting_coefficient_α_eV_Å": 0}, "structure": {"cell": {"a": 7.293, "c": 9.978}, "sites": [["Cs", "4i", 0, 0.5, 0.2345], ["In", "1a", 0, 0, 0], ["As", "1d", 0.5, 0.5, 0.5], ["Cl", "2g", 0, 0, 0.2567], ["Cl", "2h", 0.5, 0.5, 0.2731], ["Cl", "4j", 0.2448, 0.2448, 0], ["Cl", "4k", 0.279, 0.279, 0.5]], "relaxed_in": "r²SCAN+rVV10", "starting_structure": "a guess, made by putting other elements into another crystal's structure, and relaxing or resizing it with learned potentials"}, "ground_state": {"method": "r²SCAN+rVV10", "program": "dft", "energy_above_hull_meV_per_atom": 0, "magnetic_order": "none"}, "notes_on_the_results": {"notes": ["Without the coupling, neither edge is a threefold level that lies clear of the other bands, so no split-off energy is given.", "The remaining notes are on the crystal's structure and ground state.", "At its size, the gap in r²SCAN+rVV10 is typically 20 to 40% too narrow, by our tests, and can be under half the real one."]}, "run_times": {"this_property": ["r²SCAN single point, 2 runs (18 atoms): 15 s (36 k-points) and 16 s (72 k-points) on 4 vCPUs (Intel Xeon).", "r²SCAN single point with band energies (18 atoms, 54 k-points, bands at 45 k-points): 15 s on 16 vCPUs (Intel Xeon).", "r²SCAN single point with band energies (18 atoms, 54 k-points, bands at 12 k-points): 19 s on 4 vCPUs (Intel Xeon).", "r²SCAN+SOC single point with band energies (18 atoms, 36 k-points, with a search for the band edges over many further k-points): 24 s on 16 vCPUs (Intel Xeon).", "Together these used 14 vCPU-minutes."]}}